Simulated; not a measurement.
{"formula": "Y2Rh12Si7", "space_group": "P-3", "property": "core-level shift in X-ray photoemission", "of": {"line": "Rh 3d", "reference": "rhodium, in space group 225"}, "method": {"name": "r²SCAN without spin–orbit coupling, with a core electron lifted to the Fermi level on one atom in a supercell of 63 atoms, and the valence electrons relaxed (ΔSCF). Our own script subtracts the reference crystal's result", "program": "VASP 6.6.1", "known_error": "In our tests on 43 lines of metals it missed the measured shifts by 0.3 eV on average, and Pd's and Pt's in intermetallics were about 0.6 too high."}, "notes": ["The sites of Rh are numbered as the structure lists them, and a value without a site is the mean over its atoms.", "A positive shift is a higher binding energy than the reference's. The initial-state part is from the level's depth in the ground state, and the screening part is positive where the hole is screened less well than in the reference. Satellites, vibrations and surfaces are left out.", "The level's depth is from the crystal's own cell, and the screening part from two runs of the supercell with the same settings, with the hole and without. There the hole's atom is a species of its own, and the others may have softer PAW files.", "The reference was calculated at its measured structure."], "values": {"binding_energy_from_the_fermi_level_eV": 307.13, "binding_energy_shift_eV": -0.07, "initial_state_part_eV": -0.45, "screening_part_eV": 0.37, "binding_energy_from_the_fermi_level_by_site_eV": {"Rh1": 307.14, "Rh2": 307.12}, "binding_energy_shift_by_site_eV": {"Rh1": -0.06, "Rh2": -0.08}, "initial_state_part_by_site_eV": {"Rh1": -0.45, "Rh2": -0.44}, "screening_part_by_site_eV": {"Rh1": 0.39, "Rh2": 0.35}, "counted_from": "the Fermi level", "reference_counted_from": "the Fermi level"}, "structure": {"cell": {"a": 9.66, "c": 3.833}, "sites": [["Y", "2d", "1/3", "2/3", 0.249], ["Rh", "6g", 0.0626, 0.4431, 0.7483], ["Rh", "6g", 0.1191, 0.2622, 0.2441], ["Si", "1a", 0, 0, 0], ["Si", "6g", 0.1098, 0.7098, 0.7485]], "relaxed_in": "r²SCAN", "starting_structure": "a calculated one from the Alexandria database"}, "ground_state": {"method": "r²SCAN", "program": "our DFT code", "energy_above_hull_meV_per_atom": 0, "magnetic_order": "none"}, "run_times": {"this_property": ["VASP, r²SCAN ground state with its core levels, 2 runs: 19 s (1 atom, 25×25×25 k-mesh) and 11 min (21 atoms, 325 k-points) on 16 vCPUs (AMD EPYC).", "VASP, r²SCAN ΔSCF core-level binding energy from a ground state and a core-hole run, 3 runs: from 7.0 min (27 atoms, 4×4×4 k-mesh) to 22 min (63 atoms, 3×3×3 k-mesh) on 16 vCPUs, summing to 48 min.", "Together these used 16 vCPU-hours.", "Its runs, timed or not, include those on its reference."]}}